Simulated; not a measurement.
{"formula": "Mg15Sn", "space_group": "P-6m2", "property": "electric field gradients and quadrupole couplings", "method": {"name": "r²SCAN", "program": "dft", "known_error": "In our tests on 74 crystals, 83 quadrupole couplings of various elements lay typically 10% from the measured ones, and within 25% four times in five, though small ones can be far off."}, "notes": ["Spin–orbit coupling is left out, which can move the gradients at and beside Sn. In our tests it moved some heavy elements' by next to nothing, and Bi's in Bi₂Se₃ by over half."], "caution": "Some of these results are doubtful; see the notes after them.", "values": {"sites": null}, "structure": {"cell": {"a": 6.346, "c": 10.352}, "sites": [["Mg", "1a", 0, 0, 0], ["Mg", "2h", "1/3", "2/3", 0.2483], ["Mg", "3j", 0.5007, 0.4993, 0], ["Mg", "3k", 0.4988, 0.5012, 0.5], ["Mg", "6n", 0.8328, 0.1672, 0.2502], ["Sn", "1b", 0, 0, 0.5]], "relaxed_in": "r²SCAN", "starting_structure": "a calculated one from the Materials Project"}, "ground_state": {"method": "r²SCAN", "program": "dft", "energy_above_hull_meV_per_atom": 29, "magnetic_order": "none"}, "notes_on_the_results": {"notes": ["The gradients are for atoms at rest. Vzz is the tensor's principal value of largest size, in 10²¹ V/m², and η its asymmetry. C_Q is the size of eQVzz/h, for ²⁵Mg, which has spin 5/2 and Q = +199 mb (Stone, IAEA, INDC(NDS)-0833, 2021). A site's number counts its element's sites in the structure's order. None is given as a value, since a gradient at Mg didn't settle.", "At Mg1, Vzz = −0.006 along c and η = 0, so ²⁵Mg has C_Q = 0.029 MHz and its highest NQR line at 0.009 MHz.", "The gradient at Mg2 didn't settle, since its Vzz of about +0.07 changes by 0.04 on a coarser mesh of k-points.", "At Mg3, Vzz = +0.125 along c and η = 0.88, so ²⁵Mg has C_Q = 0.602 MHz and its highest NQR line at 0.162 MHz. A coarser mesh of k-points changes it by 12%.", "At Mg4, Vzz = +0.46 at right angles to c (towards a neighbouring Sn) and η = 0.18, so ²⁵Mg has C_Q = 2.22 MHz and its highest NQR line at 0.662 MHz.", "At Mg5, Vzz = +0.32 towards a neighbouring Sn and η = 0.37, so ²⁵Mg has C_Q = 1.55 MHz and its highest NQR line at 0.454 MHz. A coarser mesh of k-points changes it by 11%.", "Vzz at other sites: Sn +3.32.", "At another element's site that isn't called unsure, a coarser mesh of k-points may change the gradient by up to a quarter, or by 0.04 × 10²¹ V/m² where it is small."]}, "run_times": {"this_property": ["r²SCAN single point with electric field gradients (16 atoms, 600 k-points): 15 s on 16 vCPUs (AMD EPYC).", "r²SCAN single point with electric field gradients (16 atoms, 320 k-points): 29 s on 4 vCPUs (AMD EPYC).", "Together these used 5.9 vCPU-minutes."]}}